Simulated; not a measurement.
{"subject": "A step of wet etching: the B–O bond of [B(OH)F₂–OSiH₃]⁻, attacked in water by HF with H₃O⁺, with 3 further water molecules", "context": "The cluster is a free molecule that stands for one site of borosilicate glass, with no lattice to hold it. The etchant is met in acidified HF. Clusters and etchants are crossed systematically, so this needn't be a workable etch, and one step's rate isn't a film's etch rate.", "cluster_smiles": "O[B-:1](F)(F)[O:2][SiH3]", "etchant_smiles": "[FH:3].[OH3+]", "numbered_atoms": "1 is the centre, 2 leaves it, and 3 or an atom like it attacks. Protons on N, O, S and halogens are free to move, so the names are of the starting forms.", "total_charge": 0, "method": {"search": "A learned potential (OrbMol-v2), with a correction for the solvent that we fitted to DFT, searched at random for the complexes, intermediates and saddles, with protons passing directly or by way of the other molecules. It kept only paths on which the named etchant breaks the named bond, though a water may bind the centre too, and which leave the cluster's other bonds whole. So an attack by another of the molecules, on another bond or on a capping group may be faster. Most of that search ran on a quicker network that we taught to copy the potential, which then refined the lowest. All structures are closed shells, so no path by way of radicals, or of the solid's own electrons and holes, was searched.", "structures_and_vibrations": "B3LYP-D4 in PySCF, in a C-PCM continuum of water with SMD's radii (but at least 2 Å for metals), then converged the lowest candidates, followed each saddle downhill to both its ends by relaxations in short steps, and gave the vibrations, by differences of its forces. Its basis is def2-SVP on H to F, and def2-TZVP on heavier atoms without the main groups' f functions, with diffuse functions on N, chalcogens and halogens. Every structure, vibration and energy here is from DFT or beyond. ", "energies": "Final energies are single points by PySCF, in the def2-TZVPD basis with density fitting, in SMD's continuum of water at 25 °C, with SMD18's radii for Br and I and at least 2 Å for each metal. Elements past Kr have def2's scalar-relativistic core potentials, and there is no other relativity, no spin–orbit coupling and no counterpoise correction. The second continuum is C-PCM, with 1.2 times the van der Waals radii (1.32 Å for H, and at least 2.4 Å for metals) and no surface tensions. The values in a vacuum are on the same structures. There most ions with two or more negative charges don't bind their last electrons, which only the basis holds in. CCSD(T) is a composite estimate of its basis limit in a vacuum, with ωB97M-V's solvation energy added: Hartree–Fock in quadruple zeta, MP2's correlation extrapolated from triple and quadruple zeta (both by PySCF), and Psi4's DLPNO-CCSD(T) less its local MP2 in triple zeta, with its normal cut-offs, but for a tight one on pairs and looser ones on triples. The bases are jun-cc-pV(n+d)Z for H, B to F and Al to Cl, cc-pwCVnZ for the d block, and aug-cc-pwCVnZ less its highest diffuse shell for the heavier p block, with core potentials from Cu on. The d block's outer cores and the heavier p block's d shells are correlated, and other cores are frozen. On 14 small reactions of ours, the local approximation was 0.014 eV (0.6% of their mean size) from canonical CCSD(T) on average, and at most 0.04 eV (3%), and bound every complex a little too weakly.", "charges_and_bond_orders": "Charges, Wiberg's bond orders (both in intrinsic atomic orbitals) and frontier levels are ωB97M-V's in SMD. Atoms are numbered by their lines in that point's own structure, and angles are in degrees.", "free_energies": "A free energy adds to each method's energy the zero-point and thermal terms of a rigid rotor and harmonic oscillator, with Grimme's free-rotor entropy for soft modes, at 1 mol/L. Each state is the lowest arrangement that was found for it, with no symmetry number or entropy of conformers, so values are for one bond. Changes of conformer and of hydrogen bonds, the moves of protons away from an intermediate's centre or within the reactants' and products' complexes, and a metal's uptake of water are all taken to be fast.", "barriers_and_rates": "The barrier is the largest rise in free energy along the path, from the separate reactants, their complex, or any intermediate that is reached before that rise's top. B3LYP-D4, with estimated thermal terms, judges which minima off the path are so reached. But where such a minimum seemed deep enough to raise the barrier, and its way in lay within about 30 kJ/mol of that top, ωB97M-V at 25 °C settles it for all methods. Every method's barrier is along the path that is lowest by ωB97M-V, which needn't be its own lowest. Rates are Eyring's, with no tunnelling or recrossing. The continuum is that of pure water at 25 °C at every temperature, which is a rough stand-in for a hot or concentrated bath, and its own entropy is counted in the energy. Bringing molecules together costs a gas's entropy here, so a barrier from the separate reactants probably grows too fast with temperature, by roughly 15 kJ/mol in 100 K, and these rates give no reliable activation energy."}, "known_errors": "These calculations missed their check against measurements, in every method. On 31 measured rates of molecules in water, ωB97M-V's barriers are 13 kJ/mol (17%) off on average, which is over a hundredfold in rate. It orders 49 of 53 clearly different pairs of molecules' rates rightly, but its differences are about as far off as the measured ones are large. Against 19 etch rates of Si, Ge and their compounds, each taken as one site's barrier, it's 27 kJ/mol (30%) off, and orders only 16 of 21 clear pairs rightly, so it doesn't predict selectivities. Its 22 activation energies are 30 kJ/mol (51%) too low on average. No molecule tested an oxidation, fluoride's attack on Si, or any bond of Si or Ge but Si–O, and nothing tested HfO₂, ZrO₂, a low-k film or any III–V compound but AlN. For four reactions of fluoroborates, ωB97M-V's barriers are 16 kJ/mol (17%) off on average. In our own tests, three new searches in place of the one, with an earlier and less thorough way of following them up, moved 102 barriers by 4 kJ/mol (6%) on average, 13 of them by over 10, and by at most 26. Converging and vibrating the structures again in a triple-zeta basis on every atom moved 21 smaller cases' barriers by 1.2 kJ/mol (1.4%) on average, and by at most 4. The forces leave out the grid's response. Adding it, on a finer grid, moved 34 structures' free energies by 0.3 kJ/mol on average (0.4% of a typical barrier), and by at most 3.", "separate_reactants": {"about": "The zero of every level is the cluster alone at 1 mol/L, and the etchant together with its waters at 1 mol/L, each in the continuum. That leaves out the coming together of HF and H₃O⁺ from a dilute bath, whose free energy is +21 kJ/mol by ωB97M-V at 1 mol/L, from three waters round each.", "cluster": {"centre": "B2", "centre's_charge": 1.0, "centre's_neighbours": [{"atoms": "B2–O5", "group": "O(Si), which leaves", "length_ang": 1.451, "bond_order": 0.78, "charge": -0.93, "hydrogen_bonds_accepted": 0}, {"atoms": "B2–O1", "group": "OH", "length_ang": 1.447, "bond_order": 0.81, "charge": -0.83, "hydrogen_bonds_accepted": 0, "angle_from_the_leaving_atom": 111}, {"atoms": "B2–F3", "group": "F", "length_ang": 1.44, "bond_order": 0.68, "charge": -0.55, "hydrogen_bonds_accepted": 0, "angle_from_the_leaving_atom": 109}, {"atoms": "B2–F4", "group": "F", "length_ang": 1.446, "bond_order": 0.67, "charge": -0.55, "hydrogen_bonds_accepted": 0, "angle_from_the_leaving_atom": 110}], "highest_filled_eV": -10.496, "lowest_empty_eV": 0.838}, "etchant_with_its_waters": {"molecules": "HF + H₃O⁺ + 3 H₂O", "highest_filled_eV": -12.274, "imaginary_modes_counted_as_real_per_cm": ["30i"]}}, "mechanism": "dissociative: the bond breaks before the new group binds", "lowest_path_found": [{"point": "the reactants' complex", "molecules": "BSiH₅O₂F₂ + HF + 4 H₂O", "free_energy_at_25_C_kJ_per_mol": {"ωB97M-V": -12.5, "PBE0-D3(BJ)": -14.2, "r²SCAN-D4": -13.9, "LC-ωPBE-D3(BJ)": -9.0, "CCSD(T)": -16.8, "ωB97M-V in C-PCM": -30.7}, "energy_without_thermal_terms_by_ωB97M-V_kJ_per_mol": -73.1, "centre": "B2", "centre's_charge": 1.03, "centre's_neighbours": [{"atoms": "B2–O5", "group": "O(Si), which leaves", "length_ang": 1.443, "bond_order": 0.79, "charge": -0.9, "hydrogen_bonds_accepted": 1}, {"atoms": "B2–O1", "group": "OH₂", "length_ang": 1.512, "bond_order": 0.64, "charge": -0.63, "hydrogen_bonds_accepted": 0, "angle_from_the_leaving_atom": 110}, {"atoms": "B2–F3", "group": "F", "length_ang": 1.412, "bond_order": 0.73, "charge": -0.5, "hydrogen_bonds_accepted": 0, "angle_from_the_leaving_atom": 111}, {"atoms": "B2–F4", "group": "F", "length_ang": 1.405, "bond_order": 0.74, "charge": -0.51, "hydrogen_bonds_accepted": 0, "angle_from_the_leaving_atom": 112}]}, {"point": "saddle 1", "what": "Between the two ends of its descents, B2–O5 breaks, H20 moves from O10 to O5 and H22 moves from O8 to F7.", "unstable_mode_per_cm": "83i", "that_mode_mostly_changes": ["B2–O5"], "free_energy_at_25_C_kJ_per_mol": {"ωB97M-V": 38.2, "PBE0-D3(BJ)": 40.6, "r²SCAN-D4": 37.2, "LC-ωPBE-D3(BJ)": 51.2, "CCSD(T)": 34.0, "ωB97M-V in C-PCM": 19.6}, "energy_without_thermal_terms_by_ωB97M-V_kJ_per_mol": -22.5, "centre": "B2", "centre's_charge": 1.09, "centre's_neighbours": [{"atoms": "B2–O5", "group": "OH(Si), which leaves", "length_ang": 2.248, "bond_order": 0.16, "charge": -0.85, "hydrogen_bonds_accepted": 1}, {"atoms": "B2–O1", "group": "OH", "length_ang": 1.35, "bond_order": 1.02, "charge": -0.74, "hydrogen_bonds_accepted": 1, "angle_from_the_leaving_atom": 99}, {"atoms": "B2–F3", "group": "F", "length_ang": 1.346, "bond_order": 0.84, "charge": -0.45, "hydrogen_bonds_accepted": 0, "angle_from_the_leaving_atom": 95}, {"atoms": "B2–F4", "group": "F", "length_ang": 1.351, "bond_order": 0.83, "charge": -0.45, "hydrogen_bonds_accepted": 0, "angle_from_the_leaving_atom": 93}], "other_changing_bonds": [{"atoms": "F7–H22", "length_ang": 1.048, "bond_order": 0.51}, {"atoms": "O8–H22", "length_ang": 1.343, "bond_order": 0.31}]}, {"point": "intermediate 1", "what": "an intermediate with the bond broken and nothing in its place", "molecules": "BHOF₂ + SiH₄O + HF + 4 H₂O", "free_energy_at_25_C_kJ_per_mol": {"ωB97M-V": 34.3, "PBE0-D3(BJ)": 34.1, "r²SCAN-D4": 32.2, "LC-ωPBE-D3(BJ)": 45.7, "CCSD(T)": 29.7, "ωB97M-V in C-PCM": 13.6}, "energy_without_thermal_terms_by_ωB97M-V_kJ_per_mol": -21.1, "centre": "B2", "centre's_charge": 1.12, "centre's_neighbours": [{"atoms": "B2–O5", "group": "OH(Si), which leaves", "length_ang": 2.668, "bond_order": 0.07, "charge": -0.88, "hydrogen_bonds_accepted": 1}, {"atoms": "B2–O1", "group": "OH", "length_ang": 1.336, "bond_order": 1.07, "charge": -0.74, "hydrogen_bonds_accepted": 1, "angle_from_the_leaving_atom": 95}, {"atoms": "B2–F3", "group": "F", "length_ang": 1.342, "bond_order": 0.85, "charge": -0.44, "hydrogen_bonds_accepted": 0, "angle_from_the_leaving_atom": 93}, {"atoms": "B2–F4", "group": "F", "length_ang": 1.341, "bond_order": 0.85, "charge": -0.44, "hydrogen_bonds_accepted": 0, "angle_from_the_leaving_atom": 88}]}, {"point": "held point 1", "what": "No lower saddle was found for this part, in which B2–F7 forms and H18 moves from F7 to O9. In its place this is the structure relaxed with B2–F7 held apart, from which DFT falls to the bonded side when it's let go.", "force_left_on_that_bond_eV_per_ang": 0.07, "free_energy_at_25_C_kJ_per_mol": {"ωB97M-V": 36.5, "PBE0-D3(BJ)": 33.6, "r²SCAN-D4": 34.2, "LC-ωPBE-D3(BJ)": 46.2, "CCSD(T)": 30.8, "ωB97M-V in C-PCM": 19.0}, "energy_without_thermal_terms_by_ωB97M-V_kJ_per_mol": -18.5, "centre": "B2", "centre's_charge": 1.14, "centre's_neighbours": [{"atoms": "B2–O5", "group": "OH(Si), which leaves", "length_ang": 5.274, "bond_order": 0, "charge": -0.9, "hydrogen_bonds_accepted": 1}, {"atoms": "B2–O1", "group": "OH", "length_ang": 1.333, "bond_order": 1.08, "charge": -0.75, "hydrogen_bonds_accepted": 1, "angle_from_the_leaving_atom": 52}, {"atoms": "B2–F3", "group": "F", "length_ang": 1.341, "bond_order": 0.85, "charge": -0.45, "hydrogen_bonds_accepted": 0, "angle_from_the_leaving_atom": 100}, {"atoms": "B2–F4", "group": "F", "length_ang": 1.34, "bond_order": 0.85, "charge": -0.45, "hydrogen_bonds_accepted": 0, "angle_from_the_leaving_atom": 119}, {"atoms": "B2–F7", "group": "FH", "length_ang": 3.008, "bond_order": 0.04, "charge": -0.57, "hydrogen_bonds_accepted": 1, "angle_from_the_leaving_atom": 44}]}, {"point": "the products' complex", "molecules": "BH₂OF₃ + SiH₄O + 4 H₂O", "free_energy_at_25_C_kJ_per_mol": {"ωB97M-V": -26.2, "PBE0-D3(BJ)": -28.0, "r²SCAN-D4": -25.6, "LC-ωPBE-D3(BJ)": -20.4, "CCSD(T)": -33.6, "ωB97M-V in C-PCM": -43.3}, "energy_without_thermal_terms_by_ωB97M-V_kJ_per_mol": -86.9, "centre": "B2", "centre's_charge": 1.11, "centre's_neighbours": [{"atoms": "B2–O5", "group": "OH(Si), which leaves", "length_ang": 4.811, "bond_order": 0, "charge": -0.9, "hydrogen_bonds_accepted": 1}, {"atoms": "B2–O1", "group": "OH₂", "length_ang": 1.489, "bond_order": 0.67, "charge": -0.65, "hydrogen_bonds_accepted": 0}, {"atoms": "B2–F3", "group": "F", "length_ang": 1.396, "bond_order": 0.74, "charge": -0.51, "hydrogen_bonds_accepted": 0}, {"atoms": "B2–F4", "group": "F", "length_ang": 1.395, "bond_order": 0.74, "charge": -0.51, "hydrogen_bonds_accepted": 0}, {"atoms": "B2–F7", "group": "F", "length_ang": 1.421, "bond_order": 0.7, "charge": -0.5, "hydrogen_bonds_accepted": 1}], "imaginary_modes_counted_as_real_per_cm": ["9i"]}], "barrier": {"at_25_C_kJ_per_mol": {"ωB97M-V": 50.7, "PBE0-D3(BJ)": 54.8, "r²SCAN-D4": 51.1, "LC-ωPBE-D3(BJ)": 60.2, "CCSD(T)": 50.9, "ωB97M-V in C-PCM": 50.2}, "range_over_the_methods_kJ_per_mol": 10.0, "that_range_as_percent_of_ωB97M-V's_barrier": 20, "by_ωB97M-V_it_runs": "from the reactants' complex to saddle 1", "its_parts_by_ωB97M-V_kJ_per_mol": {"energy_in_a_vacuum": 19.7, "the_continuum": 30.9, "zero_point_energy": -0.1, "thermal_enthalpy": 0.1, "minus_T_times_entropy": 0.0}, "the_same_rise_by_the_structures'_B3LYP-D4_kJ_per_mol": 53.8}, "rates": [{"celsius": 25, "barrier_by_ωB97M-V_kJ_per_mol": 50.7, "log10_of_the_rate_per_second_with_1_mol_per_L_of_etchant_with_its_parts_together": {"ωB97M-V": 3.9, "PBE0-D3(BJ)": 3.2, "r²SCAN-D4": 3.8, "LC-ωPBE-D3(BJ)": 2.3, "CCSD(T)": 3.9, "ωB97M-V in C-PCM": 4.0}}, {"celsius": 80, "barrier_by_ωB97M-V_kJ_per_mol": 50.6, "log10_of_the_rate_per_second_with_1_mol_per_L_of_etchant_with_its_parts_together": {"ωB97M-V": 5.4, "PBE0-D3(BJ)": 4.8, "r²SCAN-D4": 5.3, "LC-ωPBE-D3(BJ)": 3.9, "CCSD(T)": 5.3, "ωB97M-V in C-PCM": 5.4}}], "net_reaction": {"about": "That bond's reaction with the neutral reagent, between separate molecules in the continuum with no explicit water, each at 1 mol/L but for water, which is pure. Against eight measured equilibria, ωB97M-V's net reactions are 28 kJ/mol (109%) too favourable for the four in which HF replaces a borate's OH, and 6 (47%) off on average for the rest. Against the NBS tables (Wagman et al., J. Phys. Chem. Ref. Data 11, Suppl. 2, 1982), ωB97M-V in SMD hydrates a lone HF 14 kJ/mol (43%) too weakly, and a water 4 kJ/mol (16%) too strongly, which by itself makes the side with HF too high.", "smiles": "F + O[B-](F)(F)O[SiH3] >> O[B-](F)(F)F + O[SiH3]", "free_energy_at_25_C_kJ_per_mol": {"ωB97M-V": -45.3, "PBE0-D3(BJ)": -46.5, "r²SCAN-D4": -47.3, "LC-ωPBE-D3(BJ)": -46.0, "CCSD(T)": -45.2, "ωB97M-V in C-PCM": -43.8}, "energy_without_thermal_terms_by_ωB97M-V_kJ_per_mol": -40.0}, "starts_in_the_search": 9372, "series": ["B⁻–OSiH₃, with OH or F on the centre, in which what changes is the number of F groups on the centre", "[B(OH)F₂–OSiH₃]⁻ with each etchant"], "structures_ang": {"the separate cluster": ["O 1.207 1.140 -0.076", "B 0.463 0.500 0.987", "F 0.116 1.437 2.025", "F 1.267 -0.514 1.631", "O -0.758 -0.089 0.471", "Si -1.013 -0.805 -0.977", "H 2.064 1.460 0.237", "H 0.062 -1.778 -1.314", "H -1.102 0.183 -2.085", "H -2.305 -1.533 -0.898"], "the reactants' complex": ["O 0.336 1.627 -0.291", "B -0.458 1.032 -1.431", "F -0.139 1.770 -2.592", "F -1.813 1.208 -1.105", "O -0.128 -0.363 -1.599", "Si 0.551 -1.108 -2.911", "F 1.840 -1.440 1.684", "O -0.298 -1.782 0.698", "O -0.749 1.682 2.020", "O -2.268 -0.597 2.186", "O 2.648 0.570 0.073", "H -0.133 1.642 0.625", "H 1.869 -0.513 -3.243", "H 0.729 -2.528 -2.531", "H -0.336 -1.017 -4.096", "H 2.469 -0.165 0.705", "H -1.021 -1.390 1.247", "H 0.879 -1.594 1.270", "H -0.289 -1.267 -0.150", "H -1.303 2.469 2.136", "H -1.356 0.911 2.129", "H -2.442 -0.971 3.065", "H -3.132 -0.569 1.744", "H 1.272 1.232 -0.160", "H 3.271 1.159 0.527"], "saddle 1": ["O 1.282 1.148 -0.554", "B 0.263 1.906 -0.097", "F 0.350 2.440 1.136", "F -0.636 2.474 -0.930", "O -1.157 0.274 0.512", "Si -2.790 0.613 0.575", "F 1.740 -2.815 0.088", "O 2.296 -0.765 1.186", "O 0.202 -0.450 2.847", "O -0.479 -1.674 -1.093", "O 0.809 0.014 -2.942", "H -0.355 -0.143 2.096", "H -3.510 -0.485 1.265", "H -2.928 1.870 1.342", "H -3.342 0.775 -0.791", "H 1.156 0.791 -1.473", "H 0.267 -2.172 -0.697", "H 2.057 -0.058 0.542", "H 1.615 -0.660 1.906", "H -0.883 -0.505 -0.078", "H 0.266 0.313 3.441", "H 2.006 -1.927 0.577", "H -0.075 -1.176 -1.836", "H 0.282 0.532 -3.572", "H 1.564 -0.320 -3.452"], "intermediate 1": ["O 1.368 1.320 -0.015", "B 0.294 2.012 -0.407", "F -0.342 2.811 0.464", "F -0.133 2.067 -1.678", "O -1.419 0.001 -0.038", "Si -2.965 0.526 0.257", "F 1.646 -2.643 0.341", "O 1.647 0.533 2.667", "O 0.099 -1.447 1.689", "O -0.636 -1.111 -2.302", "O 1.997 -0.751 -1.521", "H -0.496 -0.935 1.081", "H -3.943 -0.578 0.084", "H -2.981 1.001 1.658", "H -3.327 1.636 -0.659", "H 1.691 0.610 -0.645", "H 0.336 -0.981 -2.201", "H 1.636 0.964 1.786", "H 1.209 1.160 3.263", "H -1.193 -0.414 -0.925", "H 0.631 -0.751 2.164", "H 0.945 -2.115 0.951", "H -0.882 -0.593 -3.084", "H 2.807 -0.818 -2.049", "H 2.011 -1.504 -0.883"], "held point 1": ["O 1.546 -1.568 0.613", "B 1.005 -2.776 0.451", "F 0.116 -3.307 1.302", "F 1.367 -3.546 -0.584", "O -1.241 1.904 -0.484", "Si -0.285 3.118 0.119", "F -1.415 -1.818 -1.057", "O 2.184 -0.111 -1.695", "O -0.439 -0.012 -2.255", "O -1.962 -0.187 1.043", "O 0.381 -0.180 2.474", "H -1.587 1.210 0.140", "H 0.797 2.563 0.971", "H 0.293 3.812 -1.053", "H -1.086 4.072 0.927", "H -0.515 -0.123 2.061", "H 2.101 -0.638 -0.871", "H -0.963 -1.030 -1.618", "H 2.735 -0.646 -2.286", "H 0.552 -0.057 -2.137", "H -0.718 0.774 -1.723", "H -1.875 -0.893 0.362", "H -2.850 -0.278 1.420", "H 1.153 -1.016 1.368", "H 0.707 0.733 2.510"], "the products' complex": ["O 1.157 -1.638 0.968", "B 0.626 -2.887 0.356", "F 0.417 -3.822 1.372", "F 1.555 -3.343 -0.578", "O -1.445 1.437 0.770", "Si -0.868 2.974 0.529", "F -0.613 -2.628 -0.292", "O 2.294 0.095 -0.483", "O -1.561 -0.239 -1.311", "O 0.674 0.858 -2.493", "O -0.365 -0.324 2.533", "H -1.535 0.832 -0.017", "H 0.575 2.960 0.184", "H -1.616 3.645 -0.563", "H -1.068 3.696 1.806", "H -0.816 0.342 1.954", "H 3.113 -0.247 -0.874", "H -1.285 -1.124 -0.998", "H 1.610 -0.951 0.335", "H -2.410 -0.366 -1.764", "H -0.190 0.519 -2.162", "H 1.733 0.398 -1.250", "H 0.569 1.821 -2.546", "H 0.525 -1.137 1.613", "H -1.075 -0.868 2.910"]}, "run_times": ["search by a learned potential (OrbMol-v2) plus a model of solvation (25 atoms): 620 s on 32 vCPUs (AMD EPYC).", "convergence of saddles, with the descents to their ends, by B3LYP-D4 in C-PCM water, in PySCF, 3 runs (25 atoms): 307 to 661 s each on 8 vCPUs (AMD EPYC).", "relaxation of the lowest candidates by B3LYP-D4 in C-PCM water, in PySCF, 5 runs (25 atoms): 203 to 429 s each on 8 vCPUs (AMD EPYC).", "vibrations by B3LYP-D4 in C-PCM water, in PySCF, 7 runs (25 atoms): 519 to 768 s each on 16 vCPUs (AMD EPYC, Intel Xeon).", "def2-TZVPD single points in PySCF, in four functionals in SMD water, and in ωB97M-V also in C-PCM and a vacuum, 14 runs (2 to 25 atoms): 11 to 940 s each on 4 vCPUs (AMD EPYC, Intel Xeon).", "search by a learned potential (OrbMol-v2) plus a model of solvation, 4 runs (2 to 10 atoms): 11 to 236 s each on 4 vCPUs (AMD EPYC, Intel Xeon).", "relaxation of the lowest candidates by B3LYP-D4 in C-PCM water, in PySCF, 5 runs (2 to 15 atoms): 12 to 206 s each on 4 vCPUs (AMD EPYC, Intel Xeon).", "vibrations by B3LYP-D4 in C-PCM water, in PySCF, 5 runs (2 to 15 atoms): 7 to 311 s each on 4 vCPUs (AMD EPYC, Intel Xeon).", "search by a learned potential (OrbMol-v2) plus a model of solvation (15 atoms): 392 s on 16 vCPUs (AMD EPYC)."]}